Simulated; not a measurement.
{"formula": "MoCr2Ga", "space_group": "P4_2/mmc", "property": "band gap", "method": {"name": "HSE06, without phonons or spin–orbit coupling", "program": "dft", "known_error": "In our tests HSE06 closed several narrow gaps, of up to 0.3 eV, and an optical one of 0.75 eV. A zero can also be false where the real crystal has a lower symmetry."}, "notes": ["The remaining notes are on the crystal's structure and ground state.", "r²SCAN puts the magnetic metals Cr, Fe and Co too low in energy beside many of their compounds, so one that has been made can seem unstable, most of all where that element is among its competing phases.", "r²SCAN can give a metal moments that are too large, or that the real one lacks, and can choose the wrong order."], "caution": "The crystal's structure or ground state is in some doubt; see the notes after the results.", "structure": {"cell": {"a": 4.798, "c": 4.864}, "sites": [["Mo", "2e", 0, 0, 0.25], ["Cr", "4k", 0.2521, 0.5, 0.5], ["Ga", "2c", 0, 0.5, 0]], "relaxed_in": "r²SCAN", "starting_structure": "a calculated one from the Open Quantum Materials Database"}, "values": {"band_gap_eV": 0.0}, "ground_state": {"method": "r²SCAN", "program": "dft", "energy_above_hull_meV_per_atom": 123, "band_gap_eV": 0.0, "magnetic_order": "antiferromagnetic"}, "notes_on_the_results": {"notes": ["The remaining notes are on the crystal's structure and ground state.", "In its magnetic order, a distortion strains the crystal by up to 0.4%, which is averaged out in the structure that is given."]}, "run_times": {"this_property": ["HSE06 single point with band energies (8 atoms, 128 k-points, bands at 6 k-points, spin-polarised): 55 s on 16 vCPUs (Intel Xeon).", "HSE06 single point (8 atoms, 128 k-points, spin-polarised): 64 s on 16 vCPUs (Intel Xeon).", "Together these used 32 vCPU-minutes."]}}